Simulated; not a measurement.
{"series": "Exchange of hydroxide, oxide or water for C₂H₅NO₂, to give Hf(IV) with n × glycinate, at a net charge of 0", "what_changes": "the number of ligands, n", "about": "These values are gathered from the members' own records, and the series may have further members that aren't given here. A pair of members is compared in the methods that have both. The methods disagree on it if two put it in opposite orders, each by more than any stated margin, and it's otherwise too close to tell if one is within that margin. Signs are counted likewise. A percentage is null where the mean size is within the margin. Agreement between methods doesn't show that they're right.", "quantities": [{"quantity": "log₁₀ K of exchange, with 12 outer waters", "methods_and_checks": ["Single points in def2-TZVPD and SMD water, with any CCSD(T) in a local approximation (DLPNO) and near its basis limit, on B3LYP-D4's structures and vibrations of the lowest forms that a learned potential proposed, at 25 °C. Any CCSD(T) has ωB97M-V's outer waters. All methods share their arrangements, which scatter by about 6 kJ/mol a solute, so small differences between members may be chance. We found too few measured constants of this sort to check it. As a rough guide, this is the check of our binding constants. Against 553 binding constants that were measured, or follow from measured constants, ωB97M-V's values with 12 outer waters were 2.5 powers of ten off on average (50% of their mean size), with a mean error of +1.8."], "members": [{"member": "n = 1", "note": "[Hf(OH)₄(H₂O)₂] + C₂H₅NO₂ ⇌ [Hf(C₂H₅NO₂)(OH)₄(H₂O)] + H₂O.", "ωB97M-V": 1.8, "PBE0-D3(BJ)": 1.5, "r²SCAN-D4": 1.2, "CCSD(T)": 1.5}, {"member": "n = 2", "note": "[Hf(C₂H₅NO₂)(OH)₄(H₂O)] + C₂H₅NO₂ ⇌ [Hf(C₂H₄NO₂)₂(OH)₂(H₂O)] + 2 H₂O.", "ωB97M-V": 4.8, "PBE0-D3(BJ)": 3.4, "r²SCAN-D4": 1.7, "CCSD(T)": 5.1}], "agreement": {"margin": 0.5, "all methods": {"on_each_member's_sign": {"agree": 2, "disagree": 0}, "on_each_pair's_order": {"agree": 0, "disagree": 0, "too_close_to_tell": 1}}, "PBE0-D3(BJ) against ωB97M-V": {"on_each_member's_sign": {"agree": 2, "disagree": 0}, "on_each_pair's_order": {"agree": 1, "disagree": 0}, "mean_difference": -0.85, "mean_absolute_difference_as_percent_of_the_mean_size": 25.8, "mean_absolute_difference_in_changes_between_members_as_percent_of_their_mean_size": 36.7}, "r²SCAN-D4 against ωB97M-V": {"on_each_member's_sign": {"agree": 2, "disagree": 0}, "on_each_pair's_order": {"agree": 0, "disagree": 0, "too_close_to_tell": 1}, "mean_difference": -1.85, "mean_absolute_difference_as_percent_of_the_mean_size": 56.1, "mean_absolute_difference_in_changes_between_members_as_percent_of_their_mean_size": 83.3}, "CCSD(T) against ωB97M-V": {"on_each_member's_sign": {"agree": 2, "disagree": 0}, "on_each_pair's_order": {"agree": 1, "disagree": 0}, "mean_difference": 0.0, "mean_absolute_difference_as_percent_of_the_mean_size": 9.1, "mean_absolute_difference_in_changes_between_members_as_percent_of_their_mean_size": 20.0}}}, {"quantity": "log₁₀ K of exchange, with no outer waters", "methods_and_checks": ["Single points in def2-TZVPD and SMD water, with any CCSD(T) in a local approximation (DLPNO) and near its basis limit, on B3LYP-D4's structures and vibrations of the lowest forms that a learned potential proposed, at 25 °C. Each species' form was chosen by ωB97M-V, allowing for outer waters, and so needn't be its lowest without them, or in another method. We found too few measured constants of this sort to check it. As a rough guide, this is the check of our binding constants. Against 553 binding constants that were measured, or follow from measured constants, ωB97M-V's values with no outer waters were 9.3 powers of ten off on average (185% of their mean size), with a mean error of +9.3."], "members": [{"member": "n = 1", "note": "[Hf(OH)₄(H₂O)₂] + C₂H₅NO₂ ⇌ [Hf(C₂H₅NO₂)(OH)₄(H₂O)] + H₂O.", "ωB97M-V": 3.9, "PBE0-D3(BJ)": 4.2, "r²SCAN-D4": 3.8, "LC-ωPBE-D3(BJ)": 4.3, "CCSD(T)": 3.5}, {"member": "n = 2", "note": "[Hf(C₂H₅NO₂)(OH)₄(H₂O)] + C₂H₅NO₂ ⇌ [Hf(C₂H₄NO₂)₂(OH)₂(H₂O)] + 2 H₂O.", "ωB97M-V": 7.1, "PBE0-D3(BJ)": 6.0, "r²SCAN-D4": 4.4, "LC-ωPBE-D3(BJ)": 7.3, "CCSD(T)": 7.4}], "agreement": {"margin": 0.5, "all methods": {"on_each_member's_sign": {"agree": 2, "disagree": 0}, "on_each_pair's_order": {"agree": 1, "disagree": 0}}, "PBE0-D3(BJ) against ωB97M-V": {"on_each_member's_sign": {"agree": 2, "disagree": 0}, "on_each_pair's_order": {"agree": 1, "disagree": 0}, "mean_difference": -0.4, "mean_absolute_difference_as_percent_of_the_mean_size": 12.7, "mean_absolute_difference_in_changes_between_members_as_percent_of_their_mean_size": 43.8}, "r²SCAN-D4 against ωB97M-V": {"on_each_member's_sign": {"agree": 2, "disagree": 0}, "on_each_pair's_order": {"agree": 1, "disagree": 0}, "mean_difference": -1.4, "mean_absolute_difference_as_percent_of_the_mean_size": 25.5, "mean_absolute_difference_in_changes_between_members_as_percent_of_their_mean_size": 81.2}, "LC-ωPBE-D3(BJ) against ωB97M-V": {"on_each_member's_sign": {"agree": 2, "disagree": 0}, "on_each_pair's_order": {"agree": 1, "disagree": 0}, "mean_difference": 0.3, "mean_absolute_difference_as_percent_of_the_mean_size": 5.5, "mean_absolute_difference_in_changes_between_members_as_percent_of_their_mean_size": 6.2}, "CCSD(T) against ωB97M-V": {"on_each_member's_sign": {"agree": 2, "disagree": 0}, "on_each_pair's_order": {"agree": 1, "disagree": 0}, "mean_difference": -0.05, "mean_absolute_difference_as_percent_of_the_mean_size": 6.4, "mean_absolute_difference_in_changes_between_members_as_percent_of_their_mean_size": 21.9}}}, {"quantity": "the product's shortest bond from the centre to that ligand, in Å", "methods_and_checks": ["B3LYP-D4 in C-PCM water, with no outer waters. Each species' form was chosen by ωB97M-V, allowing for outer waters, and so needn't be its lowest without them, or in another method."], "members": [{"member": "n = 1", "note": "In [Hf(C₂H₅NO₂)(OH)₄(H₂O)].", "B3LYP-D4": 2.19}, {"member": "n = 2", "note": "In [Hf(C₂H₄NO₂)₂(OH)₂(H₂O)].", "B3LYP-D4": 2.164}]}]}